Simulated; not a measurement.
{"formula": "Ti1.25Mn3.75Ge3", "space_group": "P6_3/mcm", "property": "random alloy", "of": {"alloy": "(Ti1-xMnx)5Ge3", "x": 0.75}, "method": {"name": "r²SCAN on a special quasirandom cell of 64 atoms, at 0 K and without the entropy of mixing", "program": "The DFT code, and icet 4.0 for the arrangement", "known_error": "We have no test on such alloys, and in our tests on eight alloys of two metals, the mixing energy missed the measured or fitted one by 17 meV per atom on average, and by 48 in Cu–Au."}, "notes": ["In our tests on metals, r²SCAN made strong magnets' moments 14% too large on average, and gave moments to many that have no magnetic order, which can also shift a mixing energy.", "Ti is spread evenly over 2 kinds of site, though real atoms may prefer one."], "structure": {"cell": {"a": 7.326, "c": 5.104}, "sites": [[{"Ti": 0.25, "Mn": 0.75}, "4d", "1/3", "2/3", 0], [{"Ti": 0.25, "Mn": 0.75}, "6g", 0.2434, 0, 0.25], ["Ge", "6g", 0.6067, 0, 0.25]], "relaxed_in": "r²SCAN", "starting_structure": "one between the relaxed Ti5Ge3 and Mn5Ge3, both begun in the structure of Ti5Ge3, which is a measured one from the Crystallography Open Database"}, "values": {"mixing_energy_meV_per_atom": 8.1, "interaction_parameter_eV_per_shared_site": 0.069, "formation_energy_eV_per_atom": -0.324, "net_spin_moment_μB_per_atom": 1.46, "mean_sizes_of_spin_moments_in_atomic_spheres_μB": {"Mn": 3.35, "Ti": 0.37, "Ge": 0.11}, "density_g_per_cm3": 6.77, "volume_Å3_per_atom": 14.83, "volume_above_vegards_law_percent": 2.4}, "ground_state": {"method": "r²SCAN", "program": "dft", "energy_above_hull_meV_per_atom": 45}, "notes_on_the_results": {"notes": ["Among measured and predicted phases the hull is of Mn5Ge3 (P6_3/mcm), TiMnGe (P-62m) and Ge, and lies 37 meV per atom below the end members in this structure, from which the mixing energy is taken.", "The mixing energy takes the end members on the cell's own k-points, and would be 8.1 meV per atom with them on their usual meshes. In our tests on small cells of metals, the k-points left errors of up to 4 meV per atom in the mixing energy.", "The cell's spins were started in the ferromagnetic order that was found for Mn5Ge3. No other start was tried, so a lower state may exist, and a real alloy's spins may be disordered. The mixing energy is taken from each end member's own lowest state, which for Ti5Ge3 has no moments.", "Of its spins, 9 of the 9 on Ti ended against the net moment, and none had turned over.", "The structure is the supercell's average, in Ti5Ge3's symmetry, and the atoms lie up to 0.11 Å from its sites. A learned potential took the relaxation's first steps, and DFT finished it.", "The formation energy is relative to antiferromagnetic δ-Mn (lower in r²SCAN than its usual form), ω-Ti (lower in r²SCAN than its usual form) and diamond Ge."]}, "run_times": {"this_property": ["r²SCAN single point, 10 runs (16 atoms): from 8 s (175 k-points, light settings) to 38 s (175 k-points, spin-polarised, light settings) on 4 vCPUs (AMD EPYC), summing to 3.4 min.", "r²SCAN single point, 3 runs (spin-polarised, light settings): from 9 s (16 atoms, 175 k-points) to 50 s (32 atoms, 100 k-points) on 16 vCPUs (AMD EPYC), summing to 96 s.", "r²SCAN relaxation (16 atoms, 175 k-points, 5 steps): 8 s on 16 vCPUs (AMD EPYC).", "r²SCAN single point with band energies (16 atoms, 216 k-points, bands at 104 k-points): 13 s on 16 vCPUs (AMD EPYC).", "The learned potential PET-OMat, first guess at the structure, which DFT may not use (16 atoms): 9 s on 4 vCPUs (AMD EPYC).", "r²SCAN single point, 8 runs (16 atoms, spin-polarised): from 16 s (80 k-points) to 31 s (175 k-points, light settings) on 4 vCPUs (AMD EPYC), summing to 3.1 min.", "r²SCAN single point, 11 runs: from 9 s (16 atoms, 175 k-points, spin-polarised, light settings) to 8.4 min (64 atoms, 112 k-points, spin-polarised) on 16 vCPUs (AMD EPYC), summing to 14 min.", "r²SCAN relaxation, 5 runs (spin-polarised): from 19 s (16 atoms, 216 k-points, 6 steps) to 8.0 min (64 atoms, 54 k-points, 5 steps) on 16 vCPUs (AMD EPYC), summing to 11 min.", "r²SCAN single point with band energies (16 atoms, 480 k-points, bands at 104 k-points, spin-polarised): 31 s on 16 vCPUs (AMD EPYC).", "The learned potential PET-OMat, relaxations of the shaken end members, with the choice of their supercell (64 atoms): 28 s on 4 vCPUs (AMD EPYC).", "icet and the learned potential PET-OMat, search for a special quasirandom structure, and its relaxation to start DFT from (64 atoms): 43 s on 4 vCPUs (AMD EPYC).", "Together these used 7.9 vCPU-hours.", "Its runs, timed or not, include those on its pure end members."]}}